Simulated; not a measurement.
{"formula": "Te", "space_group": "R-3m", "property": "orbital make-up of the electronic states", "method": {"name": "r²SCAN+rVV10, with Löwdin's projections of the states", "program": "our DFT code", "known_error": "In our tests on 61 crystals, our DFT code and VASP agreed within 0.05 eV on a centre and 1 point on a share nine times in ten, but another choice of orbitals often changes a share by 10 to 60% of itself, and typically moves a centre by 0.1 eV, or by 0.3 for an early metal's d and 0.7 for a metal's p."}, "notes": ["Our DFT code projects the states on free atoms' orbitals, made orthogonal by Löwdin's method, and our own script averages over energy, so counts and shares are approximate.", "A shell's centre is the mean energy of the middle 80% of its filled states, over all its element's atoms, and its marks are the means around their 10% and 90% points. Its count includes its share of the bonds, so a formally empty shell has one too.", "Energies are from the valence-band top, and states are counted down to −17 eV. A shell may have gaps between its marks, so its centre is a mean and needn't be a level. Weight in a distant band can pull a mark far out, and the centre too.", "The shares of the highest filled and the lowest empty state are means over any states that are degenerate with them. Those within 0.3 eV can differ, since a flatter band nearby can outweigh that state.", "The rest of the states lies in shells that aren't named, such as most elements' outer s, or in no orbital, as between the atoms.", "These states are calculated without spin–orbit coupling, which would split Te 5p, and could mix or swap the make-up of the band edges.", "The remaining notes are on the crystal's structure and ground state.", "The ground state's two gaps alone don't show whether spin–orbit coupling has inverted the bands.", "With spin–orbit coupling a gap in r²SCAN+rVV10 is usually too narrow, unless the bands are inverted, so it needn't be nearer the real one than the gap without."], "caution": "The crystal's structure or ground state is in some doubt; see the notes after the results.", "structure": {"cell": {"a": 4.192, "c": 20.224}, "sites": [["Te", "3a", 0, 0, 0], ["Te", "6c", 0, 0, 0.2428]], "relaxed_in": "r²SCAN+rVV10", "starting_structure": "a calculated one from the Open Quantum Materials Database"}, "values": {"filled_shells": {"Te 5s": {"electrons_per_atom": 1.9, "centre_eV": -11.26, "lower_mark_eV": -13.6, "upper_mark_eV": -6.5}, "Te 5p": {"electrons_per_atom": 4.0, "centre_eV": -3.01, "lower_mark_eV": -6.6, "upper_mark_eV": -0.8}}, "shares_within_0.3_eV_of_the_valence_band_top_percent": {"Te 5p": 88, "Te 5s": 10, "the rest": 2}, "shares_within_0.3_eV_of_the_conduction_band_bottom_percent": {"Te 5p": 92, "Te 5s": 4, "the rest": 4}, "shares_of_the_highest_filled_state_percent": {"Te 5p": 81, "Te 5s": 14, "the rest": 6}, "shares_of_the_lowest_empty_state_percent": {"Te 5p": 81, "Te 5s": 17, "the rest": 2}}, "ground_state": {"method": "r²SCAN+rVV10", "program": "our DFT code", "energy_above_hull_meV_per_atom": 88, "magnetic_order": "none"}, "notes_on_the_results": {"notes": ["The remaining notes are on the crystal's structure and ground state.", "The crystal lies 88 meV per atom above another structure of this formula, a measured one (COD 9008580) in space group P3_221, whose strongest bonds, judged by their lengths, form chains.", "In r²SCAN+rVV10, a gap as narrow as this crystal's is often half the real one, or less."]}, "run_times": {"this_property": ["Our DFT code, r²SCAN+rVV10 single point with density of states (3 atoms, 8×8×8 k-mesh, 16×16×16 k-mesh for the density of states): 7 s on 16 vCPUs (AMD EPYC)."]}}